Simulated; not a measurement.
{"formula": "Pb2CrCl6", "space_group": "P2_1/c", "property": "relaxed structure and formation energy", "method": {"name": "r²SCAN+U+rVV10 (U = 1 eV on Cr)", "program": "dft", "known_error": "On oxides and halides with a U in our tests, it missed measured formation enthalpies by 0.03 eV per atom and volumes by 2% on average. Its competing phases and elements may have used any of our builds. Put on one zero, their energies agreed within 0.13 meV per atom in nine of ten, but about one magnetic run in fifty ended in another state."}, "notes": ["A learned potential took the relaxation's first steps, and DFT finished it. No distortion of lower symmetry was looked for, except any that an order of spins or orbitals brings, so the crystal may be unstable against one.", "The values with spin–orbit coupling rest on a further run, with no atom moved and the spins started along c. All the others leave it out. In our tests on four compounds of Pb, formation energies lay 0.12 eV per atom below measured enthalpies on average without the coupling, and 0.03 below with it.", "The hull is built from a list of measured and predicted phases of these elements, in the same method. Most of those were relaxed by a learned potential and then loosely by DFT, which in a few left the potential's cell as it was.", "The energies of the metals with a U, and of O₂, F₂ and Cl₂, each have a shift that is fitted to measured formation enthalpies.", "A label such as Cl1 counts that element's sites, in the structure's order.", "The formation energy is relative to fcc Pb, Cr's fitted energy and Cl₂'s fitted energy.", "Our list of phases has no other structure of this formula, so none was compared.", "Its gap is called direct or indirect in the zone of the magnetic cell, which is twice as large as the crystal's primitive cell and folds its bands.", "In our tests on five chlorides and bromides, the gap in r²SCAN with a U was up to 1.5 eV too narrow.", "With spin–orbit coupling a gap in r²SCAN+U+rVV10 is usually too narrow, so it needn't be nearer the real one than the gap without.", "r²SCAN+U+rVV10 can choose the wrong magnetic order, or give one to a crystal that really has none."], "caution": "Some of these results are doubtful; see the notes after them.", "values": {"formation_energy_eV_per_atom": -1.342, "energy_above_hull_meV_per_atom": 33, "band_gap_eV": 1.9, "gap_is_direct": false, "least_direct_gap_eV": 1.94, "density_g_per_cm3": 5.14, "volume_Å3_per_atom": 24.39, "magnetic_order": "antiferromagnetic", "kind_of_order_is_decided_in_this_method": true, "net_moment_μB_per_formula_unit": 0.0, "formation_energy_with_spin_orbit_eV_per_atom": -1.272, "band_gap_with_spin_orbit_eV": 1.76, "dimensions_of_bonding": 3, "is_polar": false, "nearest_neighbours_Å": {"Cr–Cl": 2.41, "Pb–Cl": 2.81}, "neighbours": {"Pb": "6 Cl at 2.81 to 3.04 Å [1 more Cl at 3.40 Å]", "Cr": "6 Cl (2 at 2.41, 2 at 2.42 and 2 at 2.85 Å) [CrCl₆ octahedron, uneven bonds, angles 79 to 101°]", "Cl1": "1 Cr at 2.42 Å and 2 Pb at 2.99 and 3.03 Å", "Cl2": "2 Pb at 2.81 and 2.84 Å and 1 Cr at 2.85 Å", "Cl3": "1 Cr at 2.41 Å and 2 Pb at 2.98 and 3.04 Å"}, "lowest_mixture_of_other_formulas": [{"formula": "PbCl2", "space_group": "Pnma", "share_of_atoms": 0.667, "formation_energy_eV_per_atom": -1.389, "structure_is_from": "the Materials Project"}, {"formula": "CrCl2", "space_group": "Pnnm", "share_of_atoms": 0.333, "formation_energy_eV_per_atom": -1.346, "structure_is_from": "the Materials Project"}], "energy_above_that_mixture_meV_per_atom": 33}, "structure": {"cell": {"a": 6.801, "b": 5.078, "c": 14.173, "beta": 116.27}, "sites": [["Pb", "4e", 0.3275, 0.1762, 0.8276], ["Cr", "2a", 0, 0, 0], ["Cl", "4e", 0.0831, 0.7481, 0.3767], ["Cl", "4e", 0.2806, 0.753, 0.1943], ["Cl", "4e", 0.3419, 0.2249, 0.0441]], "relaxed_in": "r²SCAN+U+rVV10 (U = 1 eV on Cr)", "before_relaxation": {"source": "a calculated one from the Alexandria database", "space_group": "P2_1/c", "cell": {"a": 6.956, "b": 6.997, "c": 13.351, "beta": 117.69}, "sites": [["Pb", "4e", 0.3322, 0.0608, 0.809], ["Cr", "2a", 0, 0, 0], ["Cl", "4e", 0.0073, 0.663, 0.3445], ["Cl", "4e", 0.295, 0.7127, 0.1487], ["Cl", "4e", 0.3162, 0.1772, 0.0278]]}}, "notes_on_the_results": {"notes": ["The lowest orders that were compared lie within 1 meV per magnetic atom of each other, so in this method the crystal would order only below about 10 K, if at all, unless other pairs of spins couple more strongly.", "The crystal's relaxation moved far from the starting structure.", "Through its 6 Cl, Pb shares edges with 1 Pb and 2 Cr, and corners with 4 Pb (Pb–Cl–Pb 104 to 110°) and 2 Cr. Through its 6 Cl, Cr shares edges with 4 Pb, and corners with 4 Pb.", "Occupations of the d shells' natural orbitals, out of 1 for each spin, with U = 1 eV on Cr: Cr, majority 0.99 × 3, 0.97, 0.28 and minority 0.17, 0.08, 0.05, 0.04, 0.03.", "The electrons with a U may settle in several states, and this is the lowest that a search found in this cell.", "Its band edges weren't searched for again with spin–orbit coupling, so its gap with that may be too wide."]}, "run_times": {"relaxation_and_ground_state": ["The learned potential PET-OMat, first guess at the structure, which DFT may not use (18 atoms): 9 s on 4 vCPUs (AMD EPYC).", "r²SCAN+U+rVV10 single point, 23 runs (spin-polarised): from 6 s (18 atoms, 30 k-points, light settings) to 43 s (36 atoms, 32 k-points, light settings) on 16 vCPUs, summing to 6.9 min.", "r²SCAN+U+rVV10 search for the lowest filling of the orbitals, 2 runs (spin-polarised, light settings): 68 s (36 atoms, 4 k-points) and 83 s (18 atoms, 9 k-points) on 4 vCPUs (Intel Xeon).", "r²SCAN+U+rVV10 relaxation, 5 runs (spin-polarised): from 28 s (18 atoms, 24 k-points, 2 steps) to 1.9 min (36 atoms, 48 k-points, 2 steps) on 16 vCPUs (Intel Xeon), summing to 4.8 min.", "r²SCAN+U+rVV10 single point with band energies, 3 runs (36 atoms, spin-polarised): from 50 s (12 k-points, bands at 14 k-points) to 90 s (48 k-points, bands at 40 k-points) on 16 vCPUs (Intel Xeon), summing to 3.7 min.", "r²SCAN+U+rVV10+SOC single point with band energies (36 atoms, 12 k-points, bands at 14 k-points): 1.8 min on 16 vCPUs (Intel Xeon).", "Together these used 4.8 vCPU-hours."]}}